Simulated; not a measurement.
{"series": "Knocking atoms off Si(111), with one H on each top Si atom, then modified (H replaced by Br: 1 in the cell, or 0.9 per nm²), along the normal", "what_changes": "the kicked atoms", "about": "These values are gathered from the members' own records, and the series may have further members that aren't given here. A pair of members is compared in the methods that have both. The methods disagree on it if two put it in opposite orders, each by more than any stated margin, and it's otherwise too close to tell if one is within that margin. Signs are counted likewise. A percentage is null where the mean size is within the margin. Agreement between methods doesn't show that they're right.", "quantities": [{"quantity": "the least kick that takes it off, in eV", "methods_and_checks": ["Molecular dynamics in r²SCAN in VASP, on few k-points, with each threshold found to within 3%. Where surfaces are compared, each has one site, chosen for its few bonds to the host, and beside a foreign atom if any is. It needn't be the easiest site. A group's atoms all get the same velocity, and the threshold for a recoil of just one of them could be quite different. A sample was searched again in other functionals. Three thresholds in r²SCAN were checked against electron-beam damage. A threshold's largest part is the energy to free an atom, which was checked by 24 elements' cohesive energies, without zero-point or spin–orbit terms. In r²SCAN those are a mean of 0.36 eV (6%) off, and the differences between elements 0.51 eV (25%), of which 94% have the right sign. The three thresholds meet the marks that were set beforehand, but those differences miss theirs, of 20%, so a comparison between elemental solids is rough."], "members": [{"member": "Br from atom 70, with 1 bond to Si", "r²SCAN": 4.63}, {"member": "SiBr from atom 57, with 3 bonds to Si", "note": "A weaker kick tears the group apart, so this doesn't show how strongly its leading atom is held. Its own record lists doubts.", "r²SCAN": 18.3}]}, {"quantity": "the frozen removal energy, in eV", "methods_and_checks": ["In VASP, on few k-points. The energy to take the kicked atoms far away with every atom frozen, theirs and the slab's, as single points on the r²SCAN structure. The slab and the free atoms are each neutral, and each the lowest that a few starting spins led to. The other methods start from r²SCAN's electronic states, and only rVV10 has long-range dispersion. Nothing relaxes, so it's more than a desorption energy. It can't be measured."], "members": [{"member": "Br from atom 70, with 1 bond to Si", "r²SCAN": 3.69, "r²SCAN+rVV10": 3.82, "PBEsol": 3.89, "RPBE": 3.34, "HSE06": 3.63}, {"member": "SiBr from atom 57, with 3 bonds to Si", "note": "Its own record lists doubts.", "r²SCAN": 6.31, "r²SCAN+rVV10": 6.57, "PBEsol": 6.15, "RPBE": 5.34, "HSE06": 6.43}], "agreement": {"margin": 0.1, "all methods": {"on_each_member's_sign": {"agree": 2, "disagree": 0}, "on_each_pair's_order": {"agree": 1, "disagree": 0}}, "r²SCAN+rVV10 against r²SCAN": {"on_each_member's_sign": {"agree": 2, "disagree": 0}, "on_each_pair's_order": {"agree": 1, "disagree": 0}, "mean_difference": 0.195, "mean_absolute_difference_as_percent_of_the_mean_size": 3.9, "mean_absolute_difference_in_changes_between_members_as_percent_of_their_mean_size": 5.0}, "PBEsol against r²SCAN": {"on_each_member's_sign": {"agree": 2, "disagree": 0}, "on_each_pair's_order": {"agree": 1, "disagree": 0}, "mean_difference": 0.02, "mean_absolute_difference_as_percent_of_the_mean_size": 3.6, "mean_absolute_difference_in_changes_between_members_as_percent_of_their_mean_size": 13.7}, "RPBE against r²SCAN": {"on_each_member's_sign": {"agree": 2, "disagree": 0}, "on_each_pair's_order": {"agree": 1, "disagree": 0}, "mean_difference": -0.66, "mean_absolute_difference_as_percent_of_the_mean_size": 13.2, "mean_absolute_difference_in_changes_between_members_as_percent_of_their_mean_size": 23.7}, "HSE06 against r²SCAN": {"on_each_member's_sign": {"agree": 2, "disagree": 0}, "on_each_pair's_order": {"agree": 1, "disagree": 0}, "mean_difference": 0.03, "mean_absolute_difference_as_percent_of_the_mean_size": 1.8, "mean_absolute_difference_in_changes_between_members_as_percent_of_their_mean_size": 6.9}}}]}